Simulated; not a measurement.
{"fragment": "Mo(CO)5", "formula": "MoC5O5", "face": "Mo(110)", "about": "Part of a network of reactions for the thermal atomic layer deposition of Mo on itself. The slab was cut from the crystal at rev-vdW-DF2's lattice (a = 3.149 Å), and is 6.7 Å thick, with its lowest 50% of atoms held. In rev-vdW-DF2's tests of this slab with Cl, CO and an adatom, a finer k-mesh than the energies' moved an energy of adsorption by up to 0.03 eV (1.5%), a wider cell (where the site was the same) by 0.02 eV (0.8%), and more held layers by 0.02 eV (0.9%), where the percentages are of those energies' mean size. ", "method": "Plane-wave PAW DFT. rev-vdW-DF2 made the structures and vibrations, from starts that learned potentials proposed, and r²SCAN+rVV10, optB88-vdW and RPBE are single points on those structures. optB88-vdW is close kin to rev-vdW-DF2, so their agreement shows little, and RPBE has no dispersion, so it binds large fragments too weakly. A star marks what is adsorbed. Each fragment is alone in its cell on a clean face, where a film that grows is crowded and rough. Energies are electronic, with no zero-point energy unless they say so. The slab is Mo100, with its lowest 50 atoms held, in a cell of 1.75 nm² by 25 Å, with a dipole correction. Its k-mesh is 2×2 shifted for structures and 3×3 for energies, which are extrapolated from a Gaussian smearing of 0.2 eV. Each energy had a search for lower electronic states. rev-vdW-DF2's also tested for a magnet, and the other methods have spin only where it found one. Free molecules and solids were relaxed in rev-vdW-DF2 too, in cells and meshes of their own, and each method has one cutoff for them and the slab. Atoms count as bonded within 1.22 times the sum of their covalent radii plus 0.1 Å, and hollows of different stacking aren't told apart. Wavenumbers are with the slab held still, so by the reduced mass the stretch of a bond to one of its atoms is too low, by up to about half where that atom is much the lighter.", "search": "The learned potential PET-MAD relaxed 64 starts, which were made by docking it at random sites. It then tried 32 changes to the lowest. Another learned potential relaxed 96 more starts. DFT relaxed 5 of the proposed structures. Its state came from none of those searches' starts, but from a second search or a saddle's descent.", "known_errors": ["Against 9 binding energies of H, O and small molecules on Ru, Rh and Ir, derived from measurements, the mean absolute error was 0.33 eV (29% of the mean size) in rev-vdW-DF2, 0.49 (43%) in r²SCAN+rVV10, 0.33 (29%) in optB88-vdW and 0.29 (25%) in RPBE. In rev-vdW-DF2, all of them were too strong. RPBE's error is mostly that of NH₃ and two alkanes, which it binds too weakly or not at all. In rev-vdW-DF2, 7 differences between them of over 0.2 eV (0.61 on average) were 25% off, and 100% had the right sign. So rev-vdW-DF2 missed our pass mark (0.2 eV and 25%, with differences under 50% off and 85% right in sign). Trends between faces are barely tested. No measured case had a halogen, a precursor or a large ligand, or was on Mo or a compound.", "In all 26 whole reactions that were checked against tabulated enthalpies (of metal halides, carbonyls and RuO₄), all four methods put the way from the gaseous precursor to the film too far uphill, by a mean 1.6 to 1.9 eV a molecule (47% to 57% of the mean size). Their spread doesn't show this error, and how it's shared among the steps is unknown.", "A random 75 early fragments were searched again, about three times as hard and from another seed. In rev-vdW-DF2 that found a state over 0.1 eV lower (3% of a mean formation energy) in 6 of them, by at most 0.8 eV. The larger ones among them had had about 50 to 65 starts on PET-MAD, where later ones have 112."], "first_starts_that_became_something_else_on_PET-MAD": {"Mo(CO)4* + CO*": 14, "Mo(CO)3* + 2 CO*": 2, "MoC(CO)3* + CO* + O*": 1, "Mo(OCCO)(CO)3*": 1}, "formation_energy_eV": {"reaction": "Mo(solid) + 5 CH4(g) + 5 H2O(g) → Mo(CO)5* + 15 H2(g)", "rev-vdW-DF2": 4.54, "r²SCAN+rVV10": 5.43, "optB88-vdW": 4.26, "RPBE": 7.18, "range": "2.92 eV, 55% of their mean size (1.17 eV without RPBE)", "signs": "agree"}, "in_rev-vdW-DF2": {"bonded": "Mo to 4 Mo; C to 3 Mo (×4); O to 1 Mo; O to 2 Mo", "bonds_to_the_slab_Å": {"Mo1–Mo(s)": [2.61, 2.76, 2.98, 3.05], "C4–Mo(s)": [2.04, 2.39, 2.6], "C6–Mo(s)": [2.19, 2.26, 2.34], "O7–Mo(s)": [2.08], "C8–Mo(s)": [2.08, 2.37, 2.43], "C10–Mo(s)": [2.15, 2.29, 2.37], "O11–Mo(s)": [2.14, 2.48]}, "own_bonds_Å": {"Mo1–C2": 2.08, "C2–O3": 1.15, "Mo1–C4": 2.68, "Mo1–O5": 2.28, "C4–O5": 1.23, "Mo1–C6": 2.14, "C6–O7": 1.31, "Mo1–C8": 2.5, "Mo1–O9": 2.22, "C8–O9": 1.25, "Mo1–C10": 2.09, "C10–O11": 1.34}, "bader_charge_e": -3.05, "bader_charges_e": {"Mo1": 1.26, "C2": 0.93, "O3": -1.08, "C4": 0.25, "O5": -1.12, "C6": -0.1, "O7": -1.06, "C8": 0.16, "O9": -1.09, "C10": -0.14, "O11": -1.07}, "work_function_eV": {"clean": 4.84, "with_it": 5.17}, "d_band_centre_of_the_bonded_atoms_when_clean_eV": -0.2, "largest_move_of_a_slab_atom_Å": 0.18, "wavenumbers_cm-1": "41 50 83 119 141 151 154 163 182 184 215 235 288 302 317 328 340 351 354 359 373 379 388 393 413 421 478 520 1091 1153 1415 1486 2018", "poses_and_their_eV_above_it_on_the_structures_mesh": [["Mo to 4 Mo; C to 3 Mo (×4); O to 1 Mo; O to 2 Mo", 0.0], ["Mo to 4 Mo; C to 3 Mo (×4); O to 3 Mo; O to 2 Mo; O to 1 Mo", 0.18], ["Mo to 4 Mo; C to 3 Mo (×3); O to 1 Mo; O to 3 Mo; O to 2 Mo", 0.44], ["Mo to 4 Mo; C to 3 Mo (×3); O to 2 Mo (×2)", 0.59], ["Mo to 4 Mo; C to 2 Mo; O to 1 Mo; C to 3 Mo (×2); O to 2 Mo (×2)", 0.87]], "structure_Å": "Mo1 0.00 0.00 2.07; C2 0.58 0.87 3.87; O3 1.00 1.44 4.77; C4 -2.57 -0.66 1.71; O5 -2.10 -0.44 2.83; C6 -0.54 2.02 1.62; O7 -0.46 3.21 2.15; C8 0.19 -2.44 1.60; O9 0.31 -2.08 2.79; C10 2.01 0.09 1.52; O11 3.31 0.11 1.86; Mo(s) 1.64 -1.36 -0.02; Mo(s) 0.84 1.31 -0.02; Mo(s) -1.12 -1.35 -0.05; Mo(s) -1.94 1.29 0.10; Mo(s) -3.76 -1.23 0.15; Mo(s) -0.17 3.82 0.18; Mo(s) -0.13 -3.84 0.10; Mo(s) 3.47 1.27 0.07; Mo(s) 4.41 -1.28 0.14"}, "run_times": ["a search for a fragment's poses with the learned potential PET-MAD (111 atoms): 543 s on 16 vCPUs (AMD EPYC).", "relaxations with a learned potential, and not DFT (111 atoms): 23 s on one shared H100.", "rev-vdW-DF2 relaxation of a slab, 6 runs (100 to 111 atoms): 112 to 997 s each on 16 vCPUs (AMD EPYC, AMD EPYC 9755).", "rev-vdW-DF2 single point on a slab, with a search for lower electronic states, 3 runs (100 to 111 atoms): 64 to 1,441 s each on 16 vCPUs (AMD EPYC, AMD EPYC 9755).", "r²SCAN+rVV10 single point on a slab, with a search for lower electronic states, 2 runs (100 to 111 atoms): 253 to 812 s each on 16 vCPUs (AMD EPYC, AMD EPYC 9755).", "optB88-vdW single point on a slab, with a search for lower electronic states, 2 runs (100 to 111 atoms): 78 to 316 s each on 16 vCPUs (AMD EPYC, AMD EPYC 9755).", "RPBE single point on a slab, with a search for lower electronic states, 2 runs (100 to 111 atoms): 63 to 239 s each on 16 vCPUs (AMD EPYC, AMD EPYC 9755).", "rev-vdW-DF2 force constants of an adsorbate by finite differences in the DFT code, 2 runs (111 atoms): 2,282 to 3,480 s each on 16 vCPUs (AMD EPYC 9755)."]}